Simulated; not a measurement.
{"formula": "Ba2GaSnP", "space_group": "P2_1/m", "property": "lattice thermal conductivity", "of": {"temperature_K": 300}, "method": {"name": "the phonons' Boltzmann equation with three-phonon, four-phonon and isotope scattering but none by electrons, and wave-like tunnelling between branches, on forces from r²SCAN+rVV10", "program": "The DFT code, phono3py 4.13 and FourPhonon 1.3, with our own scripts for the force constants", "known_error": "In our test of r²SCAN near 300 K on 44 crystals that are bonded in three dimensions, it lay typically 13% above single crystals' measured values and 50% above polycrystals', and one in ten was off by a factor of 2. None of those was a metal or a magnet, or held hydrogen."}, "notes": ["The crystal is taken as perfectly ordered, and any mixing of its elements on one kind of site, as in a solid solution, would usually lower the conductivity, and greatly if their masses differ widely.", "The conductivity is a mean over directions, for the perfect lattice as it is at 0 K, whether or not that survives to this temperature.", "The force constants were fitted to the forces in 142 randomly displaced supercells, without the long-range forces of Born charges, which need a gap.", "The strongest bonds set the cubic forces' share, which says little of a loosely held atom.", "The carriers' medians are weighted by the heat that each mode carries, and that of the free path needn't be the product of the other two. These medians follow whichever modes still carry the heat, so more scattering can raise them.", "The carriers' speed along a direction is only its part that way, and the figures that name no direction are of the mean.", "Branches are counted from the lowest at each wavevector.", "The phonons' mesh has 945 wavevectors, and a listed mode's share of the heat is that of all its equivalent wavevectors together. The modes nearest Γ also stand for the longer waves that the mesh misses, so their shares, and those of the lowest frequencies, depend on the mesh.", "Tunnelling between branches is in the conductivity, and is left out of the shares of the heat and of the medians.", "An element's sites are numbered in the order in which the structure lists them.", "The heat capacity and the diffusivity too are the vibrations' alone.", "The supercells' electrons are smeared by 0.2 eV, which weakens any anomaly that comes from the Fermi surface.", "Wavevectors q are in the reciprocal axes of the conventional cell.", "The values leave out spin–orbit coupling."], "caution": "The crystal's structure or ground state is in some doubt; see the notes after the results.", "structure": {"cell": {"a": 7.852, "b": 4.573, "c": 10.045, "beta": 107.56}, "sites": [["Ba", "2e", 0.1965, 0.25, 0.3975], ["Ba", "2e", 0.233, 0.25, 0.9675], ["Ga", "2e", 0.5208, 0.25, 0.7411], ["Sn", "2e", 0.6711, 0.25, 0.3001], ["P", "2e", 0.8254, 0.25, 0.8263]], "relaxed_in": "r²SCAN+rVV10", "starting_structure": "a calculated one from the Alexandria database"}, "values": {"conductivity_W_per_m_K": 2.3, "conductivity_by_axis_W_per_m_K": {"a": 1.4, "b": 4.0, "c": 1.5}, "principal_conductivities_W_per_m_K": [1.3, 1.7, 4.0], "isotopically_pure_conductivity_W_per_m_K": 2.4, "conductivity_in_100_nm_grains_W_per_m_K": 1.6, "conductivity_by_axis_within_one_100_nm_grain_W_per_m_K": {"a": 0.9, "b": 2.9, "c": 1.1}, "frequency_below_which_heat_is_carried_in_100_nm_grains_cm-1": {"50%": 48, "90%": 86}, "percent_of_heat_by_the_lowest_three_branches_in_100_nm_grains": 52, "lattice_thermal_diffusivity_mm2_per_s": 2.0, "isochoric_heat_capacity_MJ_per_m3_K": 1.16, "heat_carriers": {"median_free_path_nm": 25, "median_speed_km_per_s": 1.7, "median_lifetime_ps": 15, "percent_of_heat_capacity_that_carries_half_the_heat": 2.0}, "heat_carriers_along_the_best_direction": {"median_speed_km_per_s": 1.3, "median_lifetime_ps": 14, "percent_of_heat_capacity_that_carries_half_the_heat": 1.8}, "heat_carriers_along_the_worst_direction": {"median_speed_km_per_s": 1.1, "median_lifetime_ps": 18, "percent_of_heat_capacity_that_carries_half_the_heat": 0.61}, "frequency_below_which_heat_is_carried_cm-1": {"50%": 39, "90%": 79}, "percent_of_heat_by_frequency_cm-1": {"0 to 10": 5, "10 to 20": 17, "20 to 30": 16, "30 to 40": 13, "40 to 50": 12, "50 to 60": 11, "60 to 70": 9, "70 to 80": 6, "80 to 90": 4, "90 to 100": 2, "over 100": 4}, "percent_of_heat_by_branch": {"1": 21, "2": 20, "3": 23, "4": 5, "5": 5, "6": 3, "7 to 30": 23}, "modes_that_carry_the_most_heat": [{"branch": 3, "at": "q = (0, 1/15, 0)", "equivalent_wavevectors": 2, "frequency_cm-1": 20, "speed_km_per_s": 3.9, "lifetime_ps": 110, "percent_of_heat": 3.7}, {"branch": 3, "at": "q = (1/9, 1/15, 0)", "equivalent_wavevectors": 4, "frequency_cm-1": 24, "speed_km_per_s": 3.5, "lifetime_ps": 63, "percent_of_heat": 2.7}, {"branch": 2, "at": "q = (0, 1/15, 1/7)", "equivalent_wavevectors": 4, "frequency_cm-1": 15, "speed_km_per_s": 2.1, "lifetime_ps": 120, "percent_of_heat": 1.8}, {"branch": 1, "at": "q = (1/9, 0, 0)", "equivalent_wavevectors": 2, "frequency_cm-1": 9, "speed_km_per_s": 1.7, "lifetime_ps": 280, "percent_of_heat": 1.7}, {"branch": 3, "at": "q = (0, 0, 1/7)", "equivalent_wavevectors": 2, "frequency_cm-1": 16, "speed_km_per_s": 3.3, "lifetime_ps": 69, "percent_of_heat": 1.6}, {"branch": 1, "at": "q = (0, 1/15, 0)", "equivalent_wavevectors": 2, "frequency_cm-1": 8, "speed_km_per_s": 1.8, "lifetime_ps": 200, "percent_of_heat": 1.4}, {"branch": 3, "at": "q = (1/9, 2/15, 0)", "equivalent_wavevectors": 4, "frequency_cm-1": 40, "speed_km_per_s": 3.4, "lifetime_ps": 35, "percent_of_heat": 1.2}, {"branch": 2, "at": "q = (1/9, 0, 0)", "equivalent_wavevectors": 2, "frequency_cm-1": 9, "speed_km_per_s": 1.8, "lifetime_ps": 180, "percent_of_heat": 1.1}], "heat_capacity_weighted_anharmonic_linewidth_percent_of_frequency": 1.3, "cubic_forces_at_classical_thermal_displacements_percent_of_harmonic": 21, "four_phonon_percent_of_heat_carrying_phonons_scattering": 12, "tunnelling_percent_of_conductivity": 3}, "ground_state": {"method": "r²SCAN+rVV10", "program": "dft", "energy_above_hull_meV_per_atom": 10, "magnetic_order": "none"}, "notes_on_the_results": {"notes": ["The direction of the lowest principal value lies 23° from a.", "In r²SCAN+rVV10 the crystal has no gap, or one of under 0.1 eV. Heat that electrons carry, which is most of a good metal's, is left out, and so is their scattering of phonons. In our test, InAs, InSb and black phosphorus, whose calculated gaps are under 0.1 eV, came within 13% of their measured conductivities. Cu, TiC and θ-TaN came within 15% of the lattice's part in published calculations that have that scattering, but W was 4 times as high. Al was about 2 to 3.5 times as high as published even without it. TiN, HfN, TaC and NbC, which were checked for their high values, were 4 to 9 times as high as published lattice parts.", "The conductivity would be 17% higher without four-phonon scattering, and 2% lower in the relaxation-time approximation.", "Our own correction for the longest sound waves, which phono3py's mesh samples poorly, gives 10% of the conductivity.", "The grains' walls are taken to scatter every phonon. The conductivity in grains includes 0.07 W/(m K) of tunnelling, which was calculated again with the walls' scattering added to the modes' widths. The values by axis within one grain include tunnelling.", "By the fitted force constants, the lowest optical mode at Γ is 49 cm⁻¹, with 40% of its kinetic energy on Ba (32% on Ba1), 37% on Sn and 21% on Ga; and the lowest mode of the waves that double the cell, at q = (0, 0, 1/2), is 24 cm⁻¹, moving the atoms mostly along a, with 47% of its kinetic energy on Ba (38% on Ba2), 27% on Sn and 18% on Ga. Under 40 cm⁻¹ the fit can be off by tens of cm⁻¹, and can hide a weak instability. A mode can be low because its atoms are heavy, so these shares needn't show which atom is held most loosely.", "A separate calculation of its harmonic spectrum, by frozen waves, found no imaginary mode at its own wavevectors.", "The remaining notes are on the crystal's structure and ground state.", "The ground state's bands, in r²SCAN+rVV10, touch or overlap only slightly, and that functional can close a real gap."]}, "run_times": {"this_property": ["Drawing of randomly displaced supercells: 1 s on 4 vCPUs (AMD EPYC).", "r²SCAN+rVV10 single point, 146 runs: from 12 s (30 atoms, 18 k-points) to 78 s (50 atoms, 40 k-points) on 16 vCPUs, summing to 69 min.", "phono3py and FourPhonon, phonon Boltzmann transport with three-phonon scattering and randomly sampled four-phonon processes, after a fit of force constants to given forces (10 atoms, 945 three-phonon q-points): 4.6 min on 16 vCPUs (Intel Xeon).", "Together these used 20 vCPU-hours."]}}